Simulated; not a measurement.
{"formula": "Rb8At3Br4", "space_group": "C2/m", "property": "electric field gradients and quadrupole couplings", "method": {"name": "r²SCAN+rVV10", "program": "dft", "known_error": "In our tests on 74 crystals, none a known magnet or with a U, 83 quadrupole couplings lay typically 10% from the measured ones, but small ones can be far off, and in four salts with nearly degenerate d orbitals Fe's Mössbauer splittings were mostly 1.6 to 3 times too large."}, "notes": ["The gradients are for atoms at rest. Vzz is the tensor's principal value of largest size. A coupling is the size of eQVzz/h, for the isotope's tabulated quadrupole moment Q (Stone, IAEA, INDC(NDS)-0833, 2021). A site's number counts its element's sites in the structure's order.", "Spin–orbit coupling is left out, which can move the gradients at and beside At. In our tests it moved some heavy elements' by next to nothing, and Bi's in Bi₂Se₃ by over half.", "We haven't compared a gradient at At1 and At2 with measurement, so the known error doesn't cover it.", "The gradients are those of the magnetic state, whose order, uneven filling of the orbitals or slight distortion can give a site a gradient or an asymmetry that the structure's symmetry forbids. Where it makes a site's atoms differ, the largest is given. An NQR line leaves out the hyperfine field of that order, which would split it.", "The remaining notes are on the crystal's structure and ground state.", "Nearly all the compounds of At from which the hull is built are copies of like elements' compounds, so a missing competing phase is likelier than usual.", "Spin–orbit coupling, left out unless a result names it, is strong in At. In our r²SCAN tests it raised four astatides' formation energies by 0.2 eV per At atom, lowered KAtF₄'s by as much, and narrowed the astatides' gaps by up to 0.9 eV."], "caution": "Some of these results are doubtful; see the notes after them.", "values": {"sites": {"Rb1": {"Vzz_1e21_V_per_m2": 0.82, "asymmetry": 0.93, "isotope": "87Rb", "quadrupole_coupling_size_MHz": 2.65, "highest_NQR_line_MHz": 1.5}, "Rb2": {"Vzz_1e21_V_per_m2": 1.64, "asymmetry": 0.88, "isotope": "87Rb", "quadrupole_coupling_size_MHz": 5.3, "highest_NQR_line_MHz": 2.97}, "Rb3": {"Vzz_1e21_V_per_m2": 1.82, "asymmetry": 0.39, "isotope": "87Rb", "quadrupole_coupling_size_MHz": 5.88, "highest_NQR_line_MHz": 3.01}, "Rb4": {"Vzz_1e21_V_per_m2": 1.44, "asymmetry": 0.48, "isotope": "87Rb", "quadrupole_coupling_size_MHz": 4.66, "highest_NQR_line_MHz": 2.42}, "At1": {"Vzz_1e21_V_per_m2": -1.6, "asymmetry": 0.98}, "At2": {"Vzz_1e21_V_per_m2": -4.02, "asymmetry": 0.68}, "Br1": {"Vzz_1e21_V_per_m2": 0.6, "asymmetry": 0.4, "Vzz_axis": "at 51° to its shortest bond (to Rb)", "isotope": "79Br", "quadrupole_coupling_size_MHz": 4.48, "highest_NQR_line_MHz": 2.3}, "Br2": {"Vzz_1e21_V_per_m2": -0.97, "asymmetry": 0.97, "isotope": "79Br", "quadrupole_coupling_size_MHz": 7.22, "highest_NQR_line_MHz": 4.14}, "Br3": {"Vzz_1e21_V_per_m2": 1.15, "asymmetry": 0.9, "Vzz_axis": "at 41° to its shortest bond (to Rb)", "isotope": "79Br", "quadrupole_coupling_size_MHz": 8.62, "highest_NQR_line_MHz": 4.85}}}, "structure": {"cell": {"a": 14.35, "b": 14.33, "c": 10.112, "beta": 134.92}, "sites": [["Rb", "4g", 0, 0.2584, 0], ["Rb", "4h", 0, 0.2545, 0.5], ["Rb", "4i", 0.265, 0, 0.5174], ["Rb", "4i", 0.2611, 0, 0.0068], ["At", "2a", 0, 0, 0], ["At", "4f", 0.25, 0.25, 0.5], ["Br", "2b", 0, 0.5, 0], ["Br", "2d", 0, 0.5, 0.5], ["Br", "4e", 0.25, 0.25, 0]], "relaxed_in": "r²SCAN+rVV10", "starting_structure": "a guess, made by putting other elements into another crystal's structure, with its cell estimated from like compounds, by learned potentials and a fit to DFT's volumes"}, "ground_state": {"method": "r²SCAN+rVV10", "program": "dft", "energy_above_hull_meV_per_atom": 48, "magnetic_order": "ferromagnetic", "kind_of_order_is_decided_in_this_method": false}, "notes_on_the_results": {"notes": ["At Br1, a coarser mesh of k-points changes the gradient by 7%.", "By Löwdin's projections, Br1's p orbital along the axis of Vzz holds 1.93 electrons, and the two across it 1.93 each on average; Br2's p orbital along the axis of Vzz holds 1.94 electrons, and the two across it 1.93 each on average; Br3's p orbital along the axis of Vzz holds 1.93 electrons, and the two across it 1.93 each on average. These counts move charge from anions to cations, so they compare only between sites with like neighbours, and to about 0.03 electron. In our tests an imbalance of under 0.2 electron followed the gradient poorly.", "At Rb1, Rb2, Rb3, Rb4, At1 and At2, a coarser mesh of k-points may change the gradient by up to a quarter, or by 0.04 × 10²¹ V/m² where it is small.", "Where the asymmetry is near 1, Vzz's sign and axis say little.", "The remaining notes are on the crystal's structure and ground state.", "The magnetic order is undecided, since a rougher run with opposed spins, which are slight within the atomic spheres, ended near or below parallel spins and wasn't followed up. DFT often gives a metal weak moments that the real one lacks, so this one's may not be real.", "The ground state's bands, in r²SCAN+rVV10, touch or overlap only slightly, and that functional can close a real gap."]}, "run_times": {"this_property": ["r²SCAN+rVV10 single point with electric field gradients, 2 runs (15 atoms, spin-polarised): 82 s (5×5×5 k-mesh) and 3.1 min (300 k-points) on 16 vCPUs (Intel Xeon).", "r²SCAN+rVV10 single point (15 atoms, 5×5×5 k-mesh, spin-polarised): 2.8 min on 16 vCPUs (Intel Xeon).", "Together these used 1.9 vCPU-hours."]}}